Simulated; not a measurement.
{"material": "amorphous In₆₆Sn₂₀Mg₁₄ oxide", "nominal_atomic_percent": {"In": 26.09, "Mg": 5.53, "O": 60.47, "Sn": 7.91}, "how_its_cells_were_made": "The learned potential PET-MAD-S 1.6 cooled 6 melts of about 100 atoms (starting temperature 3000 to 4100 K) at 66 to 91 K/ps, with its pressure corrected to DFT's, to 45% of their starting temperature, and then to 300 K in a few ps. VASP, in r²SCAN+rVV10 without spin, then relaxed each glass's atoms and volume at 0 K. Springs kept the hot anions from pairing. So fast a quench leaves more disorder than a real glass has, and the composition may really crystallise or unmix.", "cell": "Number 2 of 6. One cell's values scatter about the glass's.", "atoms_in_the_cell": {"In": 26, "Mg": 5, "O": 60, "Sn": 8}, "structure": {"method": "A learned potential's quench, last relaxed in r²SCAN+rVV10 by our DFT code.", "cubic_cell_side_angstrom": 10.85, "positions_angstrom": {"In": [[6.89, 9.29, 10.34], [9.6, 9.36, 6.14], [1.33, 0.95, 8.07], [3.02, 6.65, 2.62], [0.23, 4.12, 7.17], [4.54, 6.88, 5.87], [2.68, 9.07, 10.47], [0.87, 6.89, 8.31], [2.18, 3.78, 10.58], [7.68, 6.79, 8.11], [8.9, 4.49, 4.16], [3.85, 0.86, 5.05], [6.63, 3.29, 10.0], [8.94, 1.66, 7.16], [3.95, 0.6, 2.04], [6.79, 10.61, 4.66], [8.71, 2.06, 2.18], [3.64, 3.91, 7.76], [4.48, 6.45, 10.57], [10.0, 9.67, 9.54], [0.26, 6.89, 0.82], [1.03, 1.05, 0.92], [0.65, 1.41, 4.63], [0.98, 9.59, 2.93], [0.83, 4.06, 2.7], [1.08, 6.52, 5.06]], "Mg": [[5.46, 8.72, 2.57], [1.8, 9.36, 5.73], [6.28, 1.09, 7.58], [5.84, 3.4, 2.21], [9.26, 1.6, 10.03]], "O": [[3.83, 7.96, 9.2], [8.58, 10.53, 0.14], [3.1, 10.66, 8.93], [9.89, 5.85, 8.2], [6.2, 4.75, 0.8], [5.11, 5.12, 6.9], [5.02, 2.34, 8.64], [1.89, 5.44, 7.18], [8.16, 6.21, 3.02], [5.94, 7.8, 7.27], [2.25, 0.6, 3.44], [7.1, 2.39, 6.23], [0.56, 8.01, 6.51], [0.7, 8.31, 9.82], [10.74, 2.2, 6.39], [4.95, 10.35, 3.59], [0.61, 3.05, 0.92], [4.93, 7.05, 1.74], [10.14, 2.86, 3.51], [6.45, 7.17, 10.23], [7.55, 5.33, 5.58], [7.47, 3.26, 3.31], [7.23, 8.53, 1.55], [1.94, 2.92, 8.49], [8.06, 10.81, 6.25], [4.51, 2.21, 3.25], [2.09, 10.14, 1.25], [8.58, 7.59, 6.31], [3.08, 5.83, 4.64], [8.65, 3.08, 0.3], [5.8, 10.45, 8.95], [5.22, 10.78, 6.35], [1.73, 3.26, 4.45], [0.65, 5.31, 10.25], [4.18, 2.9, 5.81], [10.36, 8.61, 1.76], [2.09, 8.19, 3.95], [5.35, 4.67, 3.9], [2.93, 4.49, 2.11], [8.32, 9.06, 4.05], [4.72, 10.12, 0.53], [7.58, 0.41, 2.78], [10.49, 5.08, 5.34], [9.11, 6.13, 0.41], [10.37, 10.62, 7.68], [2.42, 7.21, 0.71], [3.37, 8.5, 6.45], [0.12, 10.18, 4.76], [5.74, 1.96, 0.52], [7.73, 1.58, 8.85], [3.01, 1.75, 0.32], [0.67, 6.1, 2.81], [10.29, 0.45, 2.22], [0.2, 0.66, 9.94], [10.0, 3.09, 8.73], [5.73, 7.77, 4.36], [2.15, 0.45, 6.19], [8.38, 8.57, 9.01], [3.79, 4.72, 9.75], [7.61, 4.84, 9.02]], "Sn": [[7.23, 6.42, 1.17], [7.59, 7.22, 4.67], [3.54, 3.86, 4.01], [4.54, 0.93, 10.04], [4.62, 9.27, 7.77], [9.49, 4.68, 9.87], [8.77, 9.79, 2.11], [6.11, 3.93, 5.6]]}}, "density": {"method": "The volume that VASP's r²SCAN+rVV10 gave after the learned potential's quench.", "known_error": "It was 4% from the measured density (root mean square) in 45 oxide glasses and dense films.", "g_per_cm3": 6.52}, "thermal_conductivity": {"method": "Calculated by the harmonic theory of Allen and Feldman, in r²SCAN+rVV10 without spin, by our plane-wave PAW DFT code. That relaxed the cell's atoms again at its volume, to 0.003 eV/Å, and found its force constants by perturbation theory, at 500 eV and Γ. They were interpolated to 4×4×4 wavevectors, with the long-ranged forces of the Born charges. A mode's diffusivity sums its couplings to the others by the heat flux, and we gave that sum's delta function a Gaussian's standard deviation of 1 meV, which is four spacings of the lower half of the modes. The modes have Bose–Einstein statistics, and the structure is frozen at every temperature. Anharmonicity, the long free paths of sound waves, any electrons' heat and a film's interfaces are left out.", "known_error": "It usually reads low, and it failed its check on films. For about 55 bulk oxide glasses at room temperature, it gave a median 0.8 of the measured value, and 0.65 to 1.1 for eight in ten. About a quarter of those were measured as diffusivities, which we multiplied by our own heat capacities. For 19 oxide and nitride films the median was 0.8 too, but that range was 0.5 to 1.6, and it predicted the changes between one laboratory's films no better than assuming none. In–Zn and In–Ga–Zn oxides read 0.45 to 0.75, and no oxide of Hf or Zr could be checked. Other temperatures are nearly unchecked, and the cold values can be much lower still, as Si₃N₄'s was at 100 K.", "at_300_k_w_per_m_k": 0.795, "along_x_y_and_z_at_300_k_w_per_m_k": [0.772, 0.821, 0.793], "by_temperature_w_per_m_k": {"100 K": 0.439, "150 K": 0.581, "200 K": 0.68, "250 K": 0.748, "300 K": 0.795, "400 K": 0.852, "500 K": 0.882, "600 K": 0.9}}, "dielectric_response": {"method": "Perturbation theory in r²SCAN+rVV10 by our DFT code, on a shifted 2×2×2 mesh, with the ions' part from the harmonic modes at Γ. One soft mode can dominate that part in a cell.", "known_error": "These weren't themselves checked against measurements. In 356 oxide cells both constants were a median 2% above those of a method in VASP, whose static constant erred by about 25% against measured oxides. That one was 1.6 to 1.8 times too high for five of nine films with much La or Zr, and only 0.4 to 0.6 of the four highest measured constants, those of Nb₂O₅, SrTa₂O₆, LaLuO₃ and a bismuth borate.", "electronic_dielectric_constant": 4.32, "static_dielectric_constant": 16.8, "mean_born_charges_e": {"In": 3.28, "Mg": 2.09, "O": -2.12, "Sn": 3.94}}, "run_times": ["r²SCAN+rVV10 relaxation, perturbation theory with a field and Allen–Feldman sums in our DFT code (99 atoms): 558 s on 16 vCPUs (AMD EPYC)."]}